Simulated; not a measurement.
{"formula": "HgGeSb2", "space_group": "I-42d", "property": "orbital make-up of the electronic states", "method": {"name": "r²SCAN+rVV10, with Löwdin's projections of the states", "program": "our DFT code", "known_error": "In our tests on 61 crystals, our DFT code and VASP agreed within 0.05 eV on a centre and 1 point on a share nine times in ten, but another choice of orbitals often changes a share by 10 to 60% of itself, and typically moves a centre by 0.1 eV, or by 0.3 for an early metal's d and 0.7 for a metal's p."}, "notes": ["Our DFT code projects the states on free atoms' orbitals, made orthogonal by Löwdin's method, and our own script averages over energy, so counts and shares are approximate.", "A shell's centre is the mean energy of the middle 80% of its filled states, over all its element's atoms, and its marks are the means around their 10% and 90% points. Its count includes its share of the bonds, so a formally empty shell has one too.", "Energies are from the Fermi level, and states are counted down to −17 eV. A shell may have gaps between its marks, so its centre is a mean and needn't be a level. Weight in a distant band can pull a mark far out, and the centre too.", "Densities of states are of both spins, and are converged to about 5%, except beside narrow peaks and in dips. Those at the Fermi level are averaged over about 0.1 eV, so beside a steep edge they take in its tail.", "The rest of the states lies in shells that aren't named, such as most elements' outer s, or in no orbital, as between the atoms. Most metals' empty p shells aren't projected on, so their neighbours' counts and shares take in part of that weight.", "These states are calculated without spin–orbit coupling, which would split Hg 5d and Sb 5p."], "caution": "The crystal's structure or ground state is in some doubt; see the notes after the results.", "values": {"filled_shells": {"Hg 5d": {"electrons_per_atom": 9.9, "centre_eV": -7.62, "lower_mark_eV": -8.2, "upper_mark_eV": -6.9}, "Ge 4s": {"electrons_per_atom": 1.4, "centre_eV": -9.55, "lower_mark_eV": -12.0, "upper_mark_eV": -5.4}, "Ge 4p": {"electrons_per_atom": 2.6, "centre_eV": -4.31, "lower_mark_eV": null, "upper_mark_eV": -1.8}, "Sb 5s": {"electrons_per_atom": 1.7, "centre_eV": -9.67, "lower_mark_eV": -11.9, "upper_mark_eV": -4.3}, "Sb 5p": {"electrons_per_atom": 3.6, "centre_eV": -3.1, "lower_mark_eV": -7.4, "upper_mark_eV": -0.9}}, "states_at_the_fermi_level_per_eV_per_atom": 0.024, "mean_states_per_eV_per_atom_in_ranges_from_the_fermi_level": {"−1.5 to 0 eV": 0.33, "−0.3 to 0 eV": 0.052, "0 to 0.3 eV": 0.033, "0 to 1.5 eV": 0.34}, "shares_at_the_fermi_level_percent": {"Sb 5p": 66, "Ge 4p": 9, "Ge 4s": 6, "Sb 5s": 5, "Hg 5d": 3, "the rest": 10}, "states_at_the_fermi_level_per_eV_per_atom_of_its_element": {"Hg 5d": 0.003, "Ge 4s": 0.006, "Ge 4p": 0.009, "Sb 5s": 0.002, "Sb 5p": 0.031}}, "structure": {"cell": {"a": 6.351, "c": 12.296}, "sites": [["Hg", "4a", 0, 0, 0], ["Ge", "4b", 0, 0, 0.5], ["Sb", "8d", 0.2674, 0.25, 0.125]], "relaxed_in": "r²SCAN+rVV10", "starting_structure": "a calculated one from the Alexandria database"}, "ground_state": {"method": "r²SCAN+rVV10", "program": "our DFT code", "energy_above_hull_meV_per_atom": 97, "magnetic_order": "none"}, "notes_on_the_results": {"notes": ["Part of Ge 4p lies far down, among the s bands, which pull its lower mark down to −9.9 eV, so that isn't given as a value.", "Within 1.5 eV of the Fermi level the density of states, per eV and atom and averaged over about 0.1 eV, is highest (0.73) at +1.05 eV. Within 1.5 eV of the Fermi level it is lowest (0.013) at +0.05 eV.", "The remaining notes are on the crystal's structure and ground state.", "The ground state's bands, in r²SCAN+rVV10, touch or overlap only slightly, and that functional can close a real gap."]}, "run_times": {"this_property": ["Our DFT code, r²SCAN+rVV10 single point with density of states (8 atoms, 5×5×5 k-mesh, 12×12×12 k-mesh for the density of states): 37 s on 16 vCPUs (AMD EPYC)."]}}